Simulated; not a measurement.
{"material": "amorphous SiO₂/largely crystalline HfO₂ with an oxide layer of 50% Ba and 50% Po", "family": "dipole layers between amorphous silica and largely crystalline hafnia", "design": {"dopant": "Ba", "codopant": "Po", "share": 50}, "added_cations_1e14_per_cm2": {"Ba": 3.63, "Po": 3.63}, "method": "Learned potentials made this structure. NEP89 quenched the two films, and PET-MAD relaxed them, and then, with every mass set to 25 u, melted the middle of the stack at 5000 K, held it at 3200 K for 4.5 ps, cooled it to 1400 K in 9 ps and then to 100 K, and relaxed it. r²SCAN at 500 eV (PAW, Γ point, dipole correction) then relaxed it for up to 12 steps, towards 0.12 eV/Å. Atoms tagged 0 stayed where the potentials put them, and those tagged 2 moved as one body. The undoped stacks' and crystalline oxides' values were calculated beforehand in the DFT code, with the same PAW files. A threshold shift is the vacuum step of a blank, which is the same stack with a layer of HfO₂, less this stack's.", "check_against_measurements": "This method missed its check: for six elements, differences between mean shifts were 0.32 V off, where 0.25 was allowed and predicting no change gives 0.44. That supports a large change's direction, and not its size. The other quantities are unchecked. No measured shift was compared for Ba. No measured shift was compared for Po.", "limits": "There is no silicon channel, gate metal or fixed charge, and the layer was put at the interface by hand. The potentials have no explicit long-range electrostatics. PET-MAD's energies favour large dipoles more than r²SCAN's do, so it probably exaggerates differences between layers. The slab's free faces can set its gap. The melt's height is fixed by an assumed volume for each oxide, which the added thickness mostly repeats.", "note": "This is one small glass. Its step scatters from glass to glass by 0.6 to 1.2 V, depending on the layer, so only the mean of many is a prediction. A state's shares are as the DFT code divides it among the atoms, and another division would give other shares.", "zero_of_the_shifts": "The blank only adds HfO₂ to HfO₂, which should shift nothing, yet its vacuum step lies 0.26 ± 0.05 V from that of the stack with no layer, for an unknown cause. So the zero of these shifts is unsure by about that much, and those from the blank were mostly more negative than the measured ones.", "threshold_shift_of_all_cells_V": {"mean": -1.152, "standard_error": 0.073, "cells": 127, "mean_from_the_stack_with_no_layer": -0.888}, "r2SCAN": {"vacuum_step_hafnia_less_silica_eV": 0.033, "slab_gap_eV": 3.269, "highest_filled_state_shares": {"O": 0.94, "Si": 0.0, "Hf": 0.05, "Po": 0.0, "Ba": 0.01}, "lowest_empty_state_shares": {"O": 0.5, "Si": 0.02, "Hf": 0.03, "Po": 0.45, "Ba": 0.01}, "threshold_shift_V": -1.626, "largest_force_left_eV_per_angstrom": 0.062, "dopants": {"Ba": {"effective_coordination_number": 5.78, "oxygen_bond_angstrom": 2.693, "share_of_its_oxygens_on_Si": 0.35, "share_of_its_oxygens_on_Hf": 0.55}, "Po": {"effective_coordination_number": 3.33, "oxygen_bond_angstrom": 2.056, "share_of_its_oxygens_on_Si": 0.08, "share_of_its_oxygens_on_Hf": 0.58}}, "Si_O_Si_bridges": 47, "oxygens_on_one_Si": 3, "O_O_bonds": 0}, "structure_from_the_learned_potentials": {"cell_angstrom": [10.5, 10.5, 30.0], "elements": "O O O Si O O Si O O Si Si Si O O Si Si O Si O Si O Si Si Si O O Si O Si O O O Si Si O O Si O O Si O O Si O O O O O O O O O O Si O Si Si O O Si O O O O O O O O Si O O O O O O O Hf Hf Hf Hf Hf Hf O Hf O Hf O O O O Hf O Hf O O O Hf O O Hf O O O O O O Hf Hf O O O O Hf Hf O O O O O O O O O O Hf O O O O O Hf Hf Hf Hf O Hf O Hf O O O O O Hf O Po O Ba O O O Ba Po O Po O O Ba O Ba O O Po O", "tags": "10010000100000111011110111110010001010000100001011110011000110000111010121122221211111121222112222112211111121212121211121222121221122221212122111111111111111111111", "positions_angstrom": [[1.131, 10.155, 12.929], [1.394, 6.51, 7.691], [8.62, 4.161, 5.434], [1.374, 7.319, 11.298], [8.257, 10.079, 8.974], [5.277, 7.773, 5.906], [3.845, 8.242, 6.474], [9.301, 0.424, 6.872], [5.006, 8.321, 10.39], [4.896, 7.31, 9.184], [1.675, 0.043, 9.059], [8.517, 4.153, 8.562], [9.757, 8.275, 7.605], [2.667, 0.768, 8.022], [8.192, 10.318, 10.624], [6.944, 2.396, 11.35], [6.892, 3.537, 15.48], [6.628, 7.547, 6.76], [4.377, 5.908, 9.888], [2.546, 10.163, 11.939], [4.069, 1.959, 10.142], [6.412, 6.633, 13.054], [4.367, 3.67, 6.476], [5.457, 9.126, 11.696], [9.405, 9.643, 11.498], [9.846, 4.786, 12.304], [8.44, 4.967, 11.585], [8.058, 0.958, 14.616], [2.022, 5.938, 6.309], [6.277, 7.185, 8.326], [6.704, 9.986, 11.133], [3.202, 4.806, 6.342], [3.911, 0.792, 7.012], [8.727, 9.536, 7.523], [6.489, 2.682, 9.817], [3.847, 7.892, 8.078], [10.281, 9.165, 12.84], [3.892, 2.138, 6.054], [4.679, 3.568, 8.066], [0.535, 7.675, 8.412], [0.061, 2.708, 6.603], [7.533, 3.684, 12.084], [7.195, 4.681, 6.104], [7.486, 8.92, 6.692], [1.434, 8.998, 8.656], [0.747, 5.16, 5.592], [6.86, 6.255, 14.51], [3.81, 9.864, 6.231], [0.434, 7.129, 9.968], [8.238, 1.389, 11.174], [6.032, 8.216, 12.883], [2.88, 1.486, 12.539], [7.202, 4.192, 7.642], [10.064, 4.243, 6.253], [7.631, 6.317, 11.99], [3.885, 5.476, 11.392], [5.148, 2.332, 8.994], [7.341, 6.294, 6.043], [0.371, 0.977, 8.858], [4.03, 2.308, 11.722], [2.027, 0.363, 10.566], [2.702, 7.331, 5.719], [9.688, 4.899, 7.705], [8.979, 2.593, 8.678], [5.714, 4.137, 5.626], [2.361, 8.577, 11.368], [2.359, 6.051, 11.635], [8.438, 4.89, 9.966], [9.943, 1.676, 7.727], [5.0, 5.938, 12.479], [5.21, 1.019, 8.008], [4.188, 9.986, 12.212], [9.982, 0.842, 24.566], [1.72, 6.194, 15.737], [10.0, 4.557, 20.845], [1.233, 3.235, 22.55], [2.986, 4.652, 23.032], [1.233, 1.99, 24.138], [8.239, 7.234, 24.141], [0.188, 2.973, 16.966], [6.485, 4.653, 23.031], [8.189, 3.308, 20.488], [3.461, 8.637, 15.121], [7.936, 8.337, 20.323], [5.914, 8.954, 18.54], [4.772, 8.818, 16.798], [8.374, 4.121, 18.755], [8.244, 8.484, 22.559], [0.862, 2.624, 15.085], [1.235, 5.763, 22.751], [9.986, 9.898, 23.044], [1.237, 8.484, 22.558], [1.12, 3.125, 20.484], [8.585, 7.037, 18.933], [9.989, 8.531, 24.521], [2.984, 8.533, 24.514], [8.234, 1.987, 24.136], [2.983, 3.285, 24.506], [9.489, 9.048, 14.226], [2.866, 0.209, 18.702], [9.984, 3.283, 24.512], [4.734, 0.514, 22.747], [10.025, 9.369, 20.887], [3.957, 2.71, 15.31], [6.404, 9.792, 20.894], [6.472, 4.349, 20.984], [4.714, 8.34, 20.368], [9.858, 5.513, 18.802], [4.736, 5.767, 22.743], [3.168, 7.119, 20.627], [6.482, 3.284, 24.502], [1.574, 1.355, 19.809], [2.983, 9.901, 23.04], [6.413, 0.38, 19.027], [2.989, 6.09, 24.56], [3.512, 8.698, 18.495], [8.237, 0.511, 22.752], [3.963, 0.182, 16.815], [1.081, 9.582, 18.779], [6.869, 0.957, 17.061], [2.984, 0.844, 24.562], [3.68, 3.897, 11.72], [1.232, 0.512, 22.753], [4.732, 3.24, 22.548], [6.484, 9.902, 23.04], [3.033, 9.75, 20.832], [6.486, 6.09, 24.559], [0.806, 6.747, 19.419], [8.24, 3.235, 22.55], [8.237, 5.764, 22.748], [10.131, 0.365, 19.361], [4.925, 3.154, 20.277], [4.733, 1.99, 24.132], [4.738, 7.237, 24.138], [9.985, 6.088, 24.564], [9.986, 4.65, 23.036], [6.332, 7.208, 20.54], [1.236, 7.235, 24.142], [8.303, 10.006, 19.03], [6.487, 8.532, 24.512], [2.985, 3.93, 20.762], [4.736, 8.489, 22.556], [6.482, 0.844, 24.56], [1.494, 8.308, 20.406], [4.95, 4.104, 18.647], [8.328, 10.056, 16.029], [5.598, 2.025, 12.233], [2.963, 5.659, 18.434], [6.564, 9.09, 15.79], [1.957, 1.676, 17.287], [4.541, 6.742, 16.581], [6.712, 5.379, 17.221], [6.1, 1.831, 15.225], [9.72, 1.392, 17.591], [3.404, 6.647, 14.848], [4.51, 1.207, 19.394], [0.926, 3.915, 18.627], [0.16, 2.361, 12.508], [9.756, 1.95, 20.54], [9.676, 6.184, 14.581], [9.868, 4.87, 16.816], [6.78, 1.965, 20.153], [2.59, 1.271, 15.391], [0.316, 7.628, 12.526]]}, "structure_after_r2SCAN": {"cell_angstrom": [10.5, 10.5, 30.0], "elements": "O O O Si O O Si O O Si Si Si O O Si Si O Si O Si O Si Si Si O O Si O Si O O O Si Si O O Si O O Si O O Si O O O O O O O O O O Si O Si Si O O Si O O O O O O O O Si O O O O O O O Hf Hf Hf Hf Hf Hf O Hf O Hf O O O O Hf O Hf O O O Hf O O Hf O O O O O O Hf Hf O O O O Hf Hf O O O O O O O O O O Hf O O O O O Hf Hf Hf Hf O Hf O Hf O O O O O Hf O Po O Ba O O O Ba Po O Po O O Ba O Ba O O Po O", "tags": "10010000100000111011110111110010001010000100001011110011000110000111010121122221211111121222112222112211111121212121211121222121221122221212122111111111111111111111", "positions_angstrom": [[1.12, 10.21, 12.902], [1.394, 6.51, 7.691], [8.62, 4.161, 5.434], [1.361, 7.352, 11.298], [8.257, 10.079, 8.974], [5.277, 7.773, 5.906], [3.845, 8.242, 6.474], [9.301, 0.424, 6.872], [4.994, 8.353, 10.359], [4.896, 7.31, 9.184], [1.675, 0.043, 9.059], [8.517, 4.153, 8.562], [9.757, 8.275, 7.605], [2.667, 0.768, 8.022], [8.192, 10.333, 10.615], [6.936, 2.422, 11.338], [6.791, 3.677, 15.378], [6.628, 7.547, 6.76], [4.381, 5.917, 9.887], [2.543, 10.205, 11.948], [4.067, 1.95, 10.126], [6.349, 6.653, 13.029], [4.367, 3.67, 6.476], [5.437, 9.153, 11.671], [9.44, 9.679, 11.432], [9.803, 4.905, 12.276], [8.396, 5.028, 11.562], [8.005, 1.142, 14.516], [2.022, 5.938, 6.309], [6.277, 7.185, 8.326], [6.722, 9.972, 11.144], [3.202, 4.806, 6.342], [3.911, 0.792, 7.012], [8.727, 9.536, 7.523], [6.486, 2.702, 9.803], [3.847, 7.892, 8.078], [10.274, 9.232, 12.809], [3.892, 2.138, 6.054], [4.679, 3.568, 8.066], [0.535, 7.675, 8.412], [0.061, 2.708, 6.603], [7.537, 3.711, 12.057], [7.195, 4.681, 6.104], [7.486, 8.92, 6.692], [1.434, 8.998, 8.656], [0.747, 5.16, 5.592], [6.866, 6.325, 14.466], [3.81, 9.864, 6.231], [0.429, 7.144, 9.966], [8.213, 1.402, 11.157], [5.918, 8.219, 12.873], [2.863, 1.51, 12.507], [7.202, 4.192, 7.642], [10.064, 4.243, 6.253], [7.523, 6.352, 11.908], [3.855, 5.479, 11.378], [5.148, 2.332, 8.994], [7.341, 6.294, 6.043], [0.371, 0.977, 8.858], [4.013, 2.324, 11.699], [2.032, 0.354, 10.553], [2.702, 7.331, 5.719], [9.688, 4.899, 7.705], [8.979, 2.593, 8.678], [5.714, 4.137, 5.626], [2.382, 8.586, 11.417], [2.334, 6.067, 11.602], [8.418, 4.916, 9.944], [9.943, 1.676, 7.727], [4.947, 5.917, 12.491], [5.21, 1.019, 8.008], [4.194, 10.052, 12.161], [9.814, 0.922, 24.33], [1.544, 6.521, 15.535], [9.837, 4.658, 20.594], [1.064, 3.315, 22.314], [2.817, 4.732, 22.795], [1.064, 2.07, 23.901], [8.07, 7.314, 23.905], [0.053, 3.031, 16.765], [6.316, 4.733, 22.794], [8.02, 3.42, 20.254], [3.225, 8.994, 14.945], [7.776, 8.42, 20.091], [5.766, 9.045, 18.324], [4.652, 8.981, 16.595], [8.232, 4.177, 18.486], [8.076, 8.564, 22.322], [0.786, 2.711, 14.907], [1.066, 5.843, 22.514], [9.817, 9.978, 22.808], [1.068, 8.564, 22.321], [0.963, 3.208, 20.263], [8.432, 7.102, 18.713], [9.82, 8.61, 24.284], [2.816, 8.612, 24.278], [8.066, 2.067, 23.9], [2.814, 3.365, 24.27], [9.44, 9.172, 14.158], [2.718, 0.306, 18.535], [9.815, 3.363, 24.275], [4.565, 0.594, 22.511], [9.852, 9.437, 20.642], [3.885, 2.82, 15.135], [6.254, 9.868, 20.661], [6.308, 4.456, 20.729], [4.551, 8.398, 20.152], [9.715, 5.582, 18.588], [4.568, 5.847, 22.506], [3.001, 7.189, 20.361], [6.313, 3.364, 24.265], [1.404, 1.425, 19.627], [2.814, 9.98, 22.804], [6.237, 0.488, 18.869], [2.821, 6.17, 24.323], [3.368, 8.806, 18.248], [8.068, 0.59, 22.515], [3.905, 0.371, 16.674], [0.935, 9.672, 18.564], [6.781, 1.127, 16.948], [2.815, 0.924, 24.326], [3.641, 3.902, 11.662], [1.063, 0.592, 22.516], [4.563, 3.32, 22.311], [6.315, 9.981, 22.803], [2.865, 9.816, 20.586], [6.317, 6.17, 24.322], [0.654, 6.848, 19.136], [8.071, 3.315, 22.313], [8.068, 5.843, 22.511], [9.969, 0.439, 19.164], [4.753, 3.261, 20.059], [4.564, 2.07, 23.895], [4.569, 7.316, 23.901], [9.816, 6.168, 24.327], [9.817, 4.73, 22.799], [6.176, 7.286, 20.299], [1.067, 7.315, 23.906], [8.143, 10.08, 18.776], [6.318, 8.612, 24.275], [2.818, 4.027, 20.528], [4.567, 8.569, 22.319], [6.313, 0.924, 24.324], [1.325, 8.375, 20.176], [4.755, 4.177, 18.404], [8.211, 10.242, 15.936], [5.584, 2.071, 12.211], [2.794, 5.766, 18.134], [6.431, 9.321, 15.606], [1.844, 1.798, 17.123], [4.368, 6.936, 16.212], [6.522, 5.538, 17.099], [6.018, 1.974, 15.122], [9.603, 1.395, 17.32], [3.14, 7.041, 14.576], [4.344, 1.308, 19.24], [0.794, 3.99, 18.406], [0.085, 2.454, 12.468], [9.581, 2.05, 20.279], [9.548, 6.34, 14.539], [9.796, 4.942, 16.606], [6.628, 2.06, 19.961], [2.541, 1.375, 15.272], [0.305, 7.688, 12.513]]}, "run_times": ["melt and quench of 2 cells with the learned potential PET-MAD, 64 runs (164 atoms): 2,503 to 6,316 s each on 4 vCPUs (AMD EPYC, Intel Xeon).", "r²SCAN relaxation, 127 runs (164 atoms): 469 to 2,619 s each on 16 vCPUs (AMD EPYC, Intel Xeon).", "HSE06 single point, 4 runs (164 atoms): 750 to 1,124 s each on 16 vCPUs (AMD EPYC, Intel Xeon)."]}